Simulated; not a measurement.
{"property": "migration barrier of a dopant or an impurity", "host": "CdTe", "host_structure": "zinc-blende", "guest": "Co", "defect": "interstitial Co", "charge": 2, "unpaired_electrons": 3, "choice_of_charge": "A rough first look in r²SCAN tried the charges +3, +2, +1 and 0, and set aside +3, for which it had no lowest form that held its carriers. This one was taken as the lowest of the rest over part of the gap. It needn't be the stable one at a given Fermi level.", "definition": "The highest point of the lowest path that was found on which the guest can travel without end in at least one direction, counted from the defect's lowest form (a form is a relaxed local minimum), at a fixed charge and spin. As for diffusion in equilibrium, the path needn't pass through that form, though a guest that starts there has to get out of it first. The guest may take a host atom's site while that atom stays beside it (within 3.3 Å for the lowest form, unless the path has a lower one, and about 4.7 Å on the way, or 0.3 Å more in the larger cell). It leaves out the energy to form the defect, and any trapping at others.", "method": "Plane-wave PAW DFT in our DFT code, on the host's r²SCAN lattice, with the supercell fixed and all atoms free. Forms were relaxed from many starts and joined by climbing-image elastic bands, in r²SCAN at 420 eV, in 64 sites with 2×2×2 k-points. The search then went on from its low forms and hops in 128 sites with one mean-value k-point. In all it took 72 relaxations and 22 bands in r²SCAN. r²SCAN's barrier is from single points on the deciding structures, at 520 eV with 2×2×2 k-points. HSE06's adds to each of those the change from r²SCAN to HSE06 in the 64-site cell, where both relaxed the forms and the bands. HSE06 had no search of its own. The number of unpaired electrons was held, and a path on which it changes could be lower. A charged cell has a uniform background, and no correction, which would nearly cancel in a barrier. There is no zero-point, thermal, spin–orbit or added dispersion term.", "known_errors": "Against measured barriers of interstitials, r²SCAN missed 13 in covalent semiconductors, mostly silicon, by 0.11 eV on average (at worst 0.75 too low); 5 of H, Li and He in TiO₂, SnO₂ and In₂O₃ by 0.42 eV on average (at worst 1.15 too low); and 10 loosely measured ones, most in nitrides, by 0.43 eV on average (at worst 1.15 too low). HSE06 did about as well. None was of a halogen or in HfO₂, ZrO₂ or Al₂O₃, and a measured barrier can include trapping or be along a harder direction. The search can miss a lower form or path. A second one, with other random starts and twice the effort, moved 3 of 97 barriers by over 0.1 eV. VASP, on the same structures, came within 0.02 eV of 18 r²SCAN barriers of closed-shell defects in hosts with a gap, on average, and 0.11 at worst.", "migration_barrier_eV": {"r2SCAN": 0.74, "HSE06": null}, "r2SCAN_barrier_is_for_travel": "in all three dimensions", "why_null": {"HSE06": "The runs for its lowest form or its highest saddle gave no result."}, "directions": {"about": "These are r²SCAN's as relaxed, and those by extent count from form A. Directions and planes are in the conventional cell, and stand for their equivalents, which together may span more dimensions than one path does. All but the lowest had a lighter search, and so are upper bounds.", "r2SCAN_barriers_by_extent_of_travel_eV": {"in all three dimensions": 0.7}}, "path": {"about": "Structures and energies here are r²SCAN's as relaxed, before the final single points, and energies count from form A. A letter stands for all of a form's copies by symmetry, and a hop may be taken either way. Up to five of the lowest forms are listed, with those on the path. Other atoms than those named may lie well off their sites.", "forms": {"A": {"r2SCAN_energy_eV": 0.0, "is": "Co between the sites. Nearest to the guest are 4 Te at 2.70 to 2.72 Å."}, "B": {"r2SCAN_energy_eV": 0.68, "is": "Co between the sites. Nearest to the guest are 1 Cd at 2.55 Å and 3 Te at 2.67 to 2.68 Å."}}, "hops": [{"hop": 1, "between": ["A", "B"], "largest_moves": "Co by 2.7 Å", "r2SCAN_energies_along_it_eV": [0.0, 0.15, 0.22, 0.42, 0.7, 0.68, 0.69], "is_the_highest": true, "its_moments_or_occupations_change_on_the_way": true}], "a_sequence_of_hops_that_repeats": [1, 1], "at_the_highest_saddle": "Nearest to the guest are 2 Te at 2.68 to 2.70 Å, 1 Cd at 2.69 Å, 2 Te at 3.07 to 3.25 Å and 2 Cd at 3.12 to 3.13 Å."}, "other_spins_with_energies_over_this_lowest_form": [{"unpaired_electrons": 1, "lowest_form_eV": {"r2SCAN_in_the_smaller_cell": 0.64}, "top_of_its_path_eV": {"r2SCAN_in_the_smaller_cell": 0.92}}], "r2SCAN_as_relaxed_by_sites_in_the_supercell_eV": {"64": 0.7, "128": 0.7, "64, for the larger cell's form and saddle": 0.7}, "structures": {"about": "The cells are the host's r²SCAN ones. The atoms are those within 4.5 Å of the guest, in Å from it, as r²SCAN relaxed them. The saddle needn't lie beside the lowest form.", "space_group": "F-43m (216)", "conventional_cell_ang": [[6.557, 0.0, 0.0], [0.0, 6.557, 0.0], [0.0, 0.0, 6.557]], "supercell_ang": [[0.0, 13.115, 13.115], [13.115, 0.0, 13.115], [13.115, 13.115, 0.0]], "lowest_form": ["Co 0.00 0.00 0.00", "Te 1.55 -1.56 -1.57", "Te 1.55 1.56 1.57", "Te -1.58 1.56 -1.56", "Te -1.58 -1.57 1.56", "Cd 3.43 0.00 0.00", "Cd -0.01 3.44 0.00", "Cd -0.01 0.00 3.44", "Cd -0.01 0.00 -3.44", "Cd -0.01 -3.44 0.00", "Cd -3.46 0.00 0.00"], "highest_saddle": ["Co 0.00 0.00 0.00", "Te 0.50 -0.04 2.64", "Cd -1.37 1.88 1.36", "Te -2.65 -0.03 -0.51", "Te 0.50 2.98 -0.53", "Cd 2.37 -1.71 1.09", "Cd -1.11 -1.70 -2.38", "Te 0.53 -3.16 -0.55", "Cd 2.28 1.50 -2.29", "Te 3.90 -0.04 -0.58", "Te 0.56 -0.04 -3.92"]}, "warnings_in_any_run_including_those_set_aside": {"cutoff_below_recommended": "The cutoff of 420 eV is below the recommended 500 eV.", "changed_orbitals": "An atom's p, d or f electrons moved to other orbitals or atoms between two SCF runs.", "neb_electronic_states": "The barrier may be based on energies from two different electronic states.", "neb_end_point": "The last end point has a residual force of 0.0845 eV/Å, so the barrier from this end point is underestimated."}, "run_times": ["a first look at one charge, with several r²SCAN relaxations side by side, in our DFT code (65 atoms): 6,581 s on 16 vCPUs (AMD EPYC).", "a stretch of the search, which is many r²SCAN relaxations and elastic bands, in our DFT code, 11 runs (65 to 129 atoms): 2,546 to 7,982 s each on 32 vCPUs (AMD EPYC, Intel Xeon).", "r²SCAN single point, in our DFT code, 6 runs (65 atoms): 135 to 390 s each on 16 vCPUs (AMD EPYC, Intel Xeon).", "r²SCAN single point, at the higher cutoff and on the finer mesh, in our DFT code, 2 runs (129 atoms): 958 to 1,512 s each on 16 vCPUs (AMD EPYC).", "r²SCAN single point, at the higher cutoff and on the finer mesh, in our DFT code (129 atoms): 942 s on 32 vCPUs (AMD EPYC).", "relaxations in r²SCAN and then in HSE06, in our DFT code (65 atoms): 1,282 s on 32 vCPUs (AMD EPYC).", "elastic bands in r²SCAN and then in HSE06, with their ends' relaxations, in our DFT code (65 atoms): 3,279 s on 32 vCPUs (AMD EPYC)."]}